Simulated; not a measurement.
{"formula": "BaAg(SeO4)2", "space_group": "P-1", "property": "infrared spectrum", "method": {"name": "r²SCAN, from the harmonic vibrations at Γ and the Born charges, with those charges from Berry phases, and with the electronic permittivity in HSE06", "program": "dft", "known_error": "In our tests of r²SCAN on 200 measured infrared and Raman lines of 41 crystals, half of the frequencies were within 1.6% and nine in ten within 7%, soft ones worst, but no intensity was compared with a measurement; none of those tests was on a magnet."}, "notes": ["In our tests HSE06's electronic permittivity was 5% below the measured one in MnO, and 7 to 25% below PBEsol+U's in four oxides.", "By symmetry, the optical modes are 15Ag, seen in Raman spectra alone; and 18Au, seen in infrared spectra alone.", "Only a few kinds of bond are examined in naming a mode's motion, so it may also stretch others.", "The lines are at their harmonic, transverse frequencies. Stability away from Γ wasn't calculated. Intensities are areas, averaged over directions and for a mole of the formula as it's written. A relative one has the largest as 100, and is null where symmetry forbids the line. Only the main shares of the kinetic energy are given.", "The remaining notes are on the crystal's structure and ground state.", "r²SCAN can choose the wrong magnetic order, or give one to a crystal that really has none."], "caution": "The crystal's structure or ground state is in some doubt; see the notes after the results.", "values": {"infrared_active_lines": 18, "strongest_line_cm-1": 781, "its_intensity_km_per_mol": 1614, "total_intensity_km_per_mol": 5879, "highest_polar_longitudinal_frequency_cm-1": 925, "lines": [{"frequency_cm-1": 64, "symmetry": "Au", "relative_intensity": 0, "raman_active": false, "kinetic_energy": "Ba 40%, O 36%, Ag 23%"}, {"frequency_cm-1": 81, "symmetry": "Au", "relative_intensity": 2, "raman_active": false, "kinetic_energy": "Ba 61%, Ag 24%"}, {"frequency_cm-1": 84, "symmetry": "Ag", "relative_intensity": null, "raman_active": true, "kinetic_energy": "Se 53%, O 47%", "motion": "shifts SeO₄ groups"}, {"frequency_cm-1": 93, "symmetry": "Au", "relative_intensity": 4, "raman_active": false, "kinetic_energy": "O 56%, Ba 33%"}, {"frequency_cm-1": 99, "symmetry": "Au", "relative_intensity": 5, "raman_active": false, "kinetic_energy": "O 52%, Ag 22%"}, {"frequency_cm-1": 106, "symmetry": "Ag", "relative_intensity": null, "raman_active": true, "kinetic_energy": "O 52%, Se 48%", "motion": "shifts SeO₄ groups"}, {"frequency_cm-1": 108, "symmetry": "Au", "relative_intensity": 7, "raman_active": false, "kinetic_energy": "Ba 69%"}, {"frequency_cm-1": 130, "symmetry": "Au", "relative_intensity": 2, "raman_active": false, "kinetic_energy": "O 53%, Ag 35%"}, {"frequency_cm-1": 130, "symmetry": "Ag", "relative_intensity": null, "raman_active": true, "kinetic_energy": "Se 57%, O 43%", "motion": "shifts SeO₄ groups"}, {"frequency_cm-1": 147, "symmetry": "Au", "relative_intensity": 3, "raman_active": false, "kinetic_energy": "O 57%, Ag 37%"}, {"frequency_cm-1": 164, "symmetry": "Ag", "relative_intensity": null, "raman_active": true, "kinetic_energy": "O 91%", "motion": "turns SeO₄ groups"}, {"frequency_cm-1": 170, "symmetry": "Ag", "relative_intensity": null, "raman_active": true, "kinetic_energy": "O 96%", "motion": "turns SeO₄ groups"}, {"frequency_cm-1": 187, "symmetry": "Au", "relative_intensity": 15, "raman_active": false, "kinetic_energy": "Ag 54%, O 30%, Se 15%"}, {"frequency_cm-1": 243, "symmetry": "Ag", "relative_intensity": null, "raman_active": true, "kinetic_energy": "O 90%", "motion": "turns SeO₄ groups"}, {"frequency_cm-1": 252, "symmetry": "Au", "relative_intensity": 1, "raman_active": false, "kinetic_energy": "O 67%, Ag 22%"}, {"frequency_cm-1": 315, "symmetry": "Au", "relative_intensity": 3, "raman_active": false, "kinetic_energy": "O 87%", "motion": "bends SeO₄ groups"}, {"frequency_cm-1": 330, "symmetry": "Ag", "relative_intensity": null, "raman_active": true, "kinetic_energy": "O 97%", "motion": "bends SeO₄ groups"}, {"frequency_cm-1": 336, "symmetry": "Au", "relative_intensity": 11, "raman_active": false, "kinetic_energy": "O 88%", "motion": "bends SeO₄ groups"}, {"frequency_cm-1": 345, "symmetry": "Ag", "relative_intensity": null, "raman_active": true, "kinetic_energy": "O 94%", "motion": "bends SeO₄ groups"}, {"frequency_cm-1": 382, "symmetry": "Au", "relative_intensity": 25, "raman_active": false, "kinetic_energy": "O 76%, Se 23%", "motion": "bends SeO₄ groups"}, {"frequency_cm-1": 410, "symmetry": "Ag", "relative_intensity": null, "raman_active": true, "kinetic_energy": "O 83%, Se 17%", "motion": "bends SeO₄ groups"}, {"frequency_cm-1": 423, "symmetry": "Au", "relative_intensity": 30, "raman_active": false, "kinetic_energy": "O 79%, Se 18%", "motion": "bends SeO₄ groups"}, {"frequency_cm-1": 424, "symmetry": "Ag", "relative_intensity": null, "raman_active": true, "kinetic_energy": "O 85%", "motion": "bends SeO₄ groups"}, {"frequency_cm-1": 433, "symmetry": "Ag", "relative_intensity": null, "raman_active": true, "kinetic_energy": "O 85%, Se 15%", "motion": "bends SeO₄ groups"}, {"frequency_cm-1": 447, "symmetry": "Au", "relative_intensity": 19, "raman_active": false, "kinetic_energy": "O 81%", "motion": "bends SeO₄ groups"}, {"frequency_cm-1": 768, "symmetry": "Ag", "relative_intensity": null, "raman_active": true, "kinetic_energy": "O 80%, Se 20%", "motion": "stretches Se–O antisymmetrically"}, {"frequency_cm-1": 781, "symmetry": "Au", "relative_intensity": 100, "raman_active": false, "kinetic_energy": "O 82%, Se 18%", "motion": "stretches Se–O antisymmetrically"}, {"frequency_cm-1": 787, "symmetry": "Au", "relative_intensity": 57, "raman_active": false, "kinetic_energy": "O 89%", "motion": "stretches Se–O"}, {"frequency_cm-1": 805, "symmetry": "Ag", "relative_intensity": null, "raman_active": true, "kinetic_energy": "O 95%", "motion": "stretches Se–O"}, {"frequency_cm-1": 838, "symmetry": "Au", "relative_intensity": 36, "raman_active": false, "kinetic_energy": "O 88%", "motion": "stretches Se–O"}, {"frequency_cm-1": 868, "symmetry": "Ag", "relative_intensity": null, "raman_active": true, "kinetic_energy": "O 82%, Se 18%", "motion": "stretches Se–O antisymmetrically"}, {"frequency_cm-1": 885, "symmetry": "Au", "relative_intensity": 43, "raman_active": false, "kinetic_energy": "O 81%, Se 19%", "motion": "stretches Se–O antisymmetrically"}, {"frequency_cm-1": 893, "symmetry": "Ag", "relative_intensity": null, "raman_active": true, "kinetic_energy": "O 79%, Se 21%", "motion": "stretches Se–O antisymmetrically"}]}, "structure": {"cell": {"a": 5.097, "b": 5.126, "c": 8.134, "alpha": 87.09, "beta": 72.43, "gamma": 61.32}, "sites": [["Ag", "1a", 0, 0, 0], ["Ba", "1g", 0, 0.5, 0.5], ["Se", "2i", 0.4825, 0.7684, 0.2409], ["O", "2i", 0.1607, 0.2617, 0.8198], ["O", "2i", 0.2298, 0.0632, 0.1695], ["O", "2i", 0.354, 0.8341, 0.4548], ["O", "2i", 0.4935, 0.4593, 0.1896]], "relaxed_in": "r²SCAN", "starting_structure": "a calculated one from the Alexandria database"}, "ground_state": {"method": "r²SCAN", "program": "dft", "energy_above_hull_meV_per_atom": 46, "magnetic_order": "antiferromagnetic", "kind_of_order_is_decided_in_this_method": false}, "notes_on_the_results": {"notes": ["The Born charges, as means over directions and each element's atoms, are 2.30 for Ag, 2.86 for Ba, 3.75 for Se and −1.58 for O. A line's dipole needn't follow from the mean Born charges, since their principal values run from 1.67 to 3.03 for Ag, from 2.87 to 4.61 for Se and from −2.96 to −0.77 for O.", "The remaining notes are on the crystal's structure and ground state.", "The crystal's relaxation began in space group R-3 with 12 atoms in the primitive cell, and didn't keep that symmetry.", "The magnetic order is undecided, since the lowest states are too close to rank with confidence.", "Without a U, the gap in r²SCAN of a compound with moments on an open d shell can be several times too narrow."]}, "run_times": {"this_property": ["r²SCAN finite-difference Γ-point phonons with their ground state (24 atoms, 72 k-points, spin-polarised): 19 min on 16 vCPUs (Intel Xeon).", "r²SCAN single point with Berry-phase polarisation, 37 runs (24 atoms, 200 k-points, spin-polarised): 34 s to 3.6 min each on 16 vCPUs (Intel Xeon), summing to 75 min.", "HSE06 single point (24 atoms, 24 k-points, spin-polarised): 56 s on 16 vCPUs (Intel Xeon).", "HSE06 DFPT permittivity and Born charges with their ground state (24 atoms, 24 k-points, further k-points of its own for the field's response, spin-polarised): 14 min on 32 vCPUs (Intel Xeon).", "Together these used 33 vCPU-hours."]}}